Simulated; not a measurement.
{"formula": "HfNiSn", "space_group": "F-43m", "property": "point defect", "of": {"defect": "Sb on Sn's site"}, "method": {"name": "DD-RSH-CAM supercell at one k-point, with the atoms held where r²SCAN left them after a search in PBEsol, and corrected for its size", "program": "VASP 6.6.1, with our DFT code for the band gap and the permittivities, and pydefect 0.10.1 for the correction", "known_error": "Seventeen donors' levels were 0.19 eV from measured ones on average, but the six deeper than 0.1 eV were 0.4 off and the worst 1.7."}, "notes": ["Charges from +1 to −1 were calculated, in a supercell of 48 atoms whose images lie 10.5 Å apart. There, at one mean-value k-point, away from Γ, VASP relaxed ten defect structures with PBEsol, and then, with r²SCAN, the best at each charge that the defect held. A relaxation stops, often at its first step in the second functional, once it is predicted to gain under 4 meV more in the first or 8 meV in the second, and that gain is counted. One that runs out of steps may have up to 50 meV left. The size correction (after Kumagai and Oba) uses a static permittivity of 23.", "Only the nearest neighbours are listed, so longer bonds may be left out.", "The remaining notes are on the crystal's structure and ground state.", "In an intermetallic compound, boride, carbide or silicide of a transition metal, the gap in r²SCAN can be too wide as well as too narrow."], "caution": "Some of these results are doubtful; see the notes after them.", "structure": {"cell": {"a": 6.077}, "sites": [["Hf", "4a", 0, 0, 0], ["Ni", "4c", 0.25, 0.25, 0.25], ["Sn", "4b", 0.5, 0.5, 0.5]], "relaxed_in": "r²SCAN", "starting_structure": "a calculated one from the Materials Project"}, "values": {"host_band_gap_eV": 0.18, "stable_charges": [1, 0], "further_charges_may_be_stable": true, "transition_levels": [{"charges": "+1/0", "above_valence_band_eV": null, "below_conduction_band_eV": null}]}, "ground_state": {"method": "r²SCAN", "program": "our DFT code", "energy_above_hull_meV_per_atom": 0, "magnetic_order": "none"}, "notes_on_the_results": {"notes": ["VASP then ran DD-RSH-CAM on two of the defect's structures and on the perfect cell, with the atoms held. Those are the states that were stable in r²SCAN or might become so, and the hybrid hasn't tested any other charge. The valence-band top is the perfect cell's highest level, moved by r²SCAN's step from its k-point to the true top, and the gap of 0.2 eV is DD-RSH-CAM's by our DFT code. These values leave out spin–orbit coupling, which narrows the ground state's gap by 0.07 eV. DD-RSH-CAM's share of exact exchange falls from 100% at short range to 5% at long range, which is the inverse of the crystal's electronic permittivity, and is half way between at 0.3 Å. Where a band edge is made of d levels whose shell isn't full, DD-RSH-CAM's gap can be far too wide: by 1 to 3 eV in the monoxides from MnO to NiO (Liu et al., 2020, J. Phys.: Condens. Matter 32, 015502). In our tests it is 0.7 eV too wide in TiO₂, whose shell is empty, and in LiCoO₂, whose cobalt has no moment, it is 6.5 eV where HSE06 gives 4.2.", "A carrier that is widely spread in r²SCAN isn't shown to be localised in the hybrid. In so small a cell its exchange with itself and the size correction then make its level too deep, so that isn't settled.", "As the Fermi level rises through the gap, the defect's charge goes from +1 to 0. (+1/0) isn't settled, and came out 0.07 eV above the valence-band top and 0.11 eV below the conduction-band bottom. No negative state was found to be stable in the gap.", "Counting from the valence-band top, the study from r²SCAN's energies, in HSE06's gap of 0.5 eV, has (+1/0) shallow, about 0.014 eV from the conduction-band bottom by a hydrogen-like model.", "At a charge of +1, it has 4 Ni at 2.61 Å and 6 Hf at 3.06 Å, where Sn had 4 Ni at 2.63 Å and 6 Hf at 3.04 Å. At a charge of 0, with one unpaired electron, it has 4 Ni at 2.61 Å and 6 Hf at 3.06 Å, where Sn had 4 Ni at 2.63 Å and 6 Hf at 3.04 Å.", "At a charge of −1 the extra electrons spread widely from each of the search's usual starting structures that settled in PBEsol, whose conduction band lies too low. So four distorted starting structures were relaxed again at a k-point where that band lies 0.58 eV higher. None gave a settled structure with those electrons localised in the gap. A DX centre isn't ruled out.", "The remaining notes are on the crystal's structure and ground state.", "Learned potentials relaxed some other structures of this formula and put them higher, and DFT didn't calculate them, so one may still be lower."]}, "run_times": {"this_property": ["Our DFT code, r²SCAN DFPT permittivity and Born charges with their ground state (3 atoms, 7×7×7 k-mesh, further k-points of its own for the field's response): 21 s on 4 vCPUs (AMD EPYC).", "Our DFT code, RPA@r²SCAN dielectric matrix at one q-point with its ground state (3 atoms, 2×2×2 k-mesh, 504 empty bands, 150 eV screening cutoff): 9 s on 4 vCPUs (Intel Xeon).", "Our DFT code, DD-RSH-CAM single point (3 atoms, 7×7×7 k-mesh): 29 s on 16 vCPUs (Intel Xeon).", "Our DFT code, DD-RSH-CAM's screened stand-in single point with band energies (3 atoms, 7×7×7 k-mesh, bands at 2 k-points): 47 s on 16 vCPUs (Intel Xeon).", "Our DFT code, r²SCAN single point (3 atoms, 6×6×6 k-mesh): 5 s on 4 vCPUs (AMD EPYC).", "Our DFT code, HSE06 single point with band energies (3 atoms, 7×7×7 k-mesh, bands at 2 k-points): 20 s on 16 vCPUs (AMD EPYC).", "Our DFT code, r²SCAN single point with band energies (3 atoms, 7×7×7 k-mesh, bands at 4 k-points): 5 s on 4 vCPUs (AMD EPYC).", "Our DFT code, r²SCAN DFPT Γ-point phonons, permittivity and Born charges with their ground state (3 atoms, 7×7×7 k-mesh, further k-points of its own for the field's response): 38 s on 4 vCPUs (Intel Xeon Platinum 8259CL).", "pydefect, finite-size charge corrections, 10 runs: 2 s each on 4 vCPUs (AMD EPYC), summing to 20 s.", "Its runs, timed or not, include those on the perfect crystal, and the semilocal search for the defect's structures."]}}